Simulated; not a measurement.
{"property": "capture of carriers at a defect's level", "host": "bixbyite In₂O₃", "formula": "In2O3", "space_group": "Ia-3", "defect": "N on a site of O next to Zr on a site of In", "symbol": "N_O–Zr_In", "level": "(+3/+2)", "lies_on": "site 2 of In's 2 kinds (6 O at a mean 2.19 Å in the crystal)", "series": ["Capture at the levels of N_O–Zr_In in bixbyite In₂O₃", "Capture at the (+3/+2) level of N_O in bixbyite In₂O₃, alone and with a neighbouring defect", "Capture at the (+3/+2) level of Zr_In in bixbyite In₂O₃, alone and with a neighbouring defect"], "method": "Every value is calculated by DFT, and not measured, in our plane-wave PAW DFT code. Each is under its method's name: the screened hybrid HSE06; DD-r²SCAN, which is r²SCAN with a share of 1/ε∞ = 0.232 of unscreened exact exchange; the middle-range hybrid HISS; or plain r²SCAN, whose gap is too narrow. The cell has 160 sites, on r²SCAN's lattice, with one mean-value k-point and smooth cutoffs centred on 510 eV (HSE06 and HISS) and 540 eV (DD-r²SCAN and r²SCAN). Each charge's start came from a search of many sites, shapes and spins in r²SCAN and HSE06, on an earlier build. HSE06 relaxed those starts. To find two states that a downhill path joins, one charge's structure is then given the other charge and relaxed. Each method relaxed both states at those spins, and followed each along the line through the minima, with closed shells kept unpolarised. Lower electronic states were searched for at both minima's structures, and not at the other points. The points take a looser SCF tolerance than the default, which moved a test's energy by under 0.2 meV. Where the carrier leaves its orbital on the defect, the difference of the two curves is extended as a straight line. Levels have Kumagai and Oba's correction (Phys. Rev. B 89, 195205), and count from that method's own band edges. The ions beyond the cell are added, as a second vibration that a point charge displaces, to the relaxation energies, Huang–Rhys factors, light, barriers and cross-sections. Cross-sections follow Alkauskas, Yan and Van de Walle (Phys. Rev. B 90, 075202), on each method's anharmonic curves. All take HSE06's electron–phonon coupling with the bands within 26 meV of the edge, uncorrected for the cell's charge, and a point charge's Sommerfeld factor at HSE06's harmonic mean mass. That analysis is by our own code. There is no spin–orbit coupling, dispersion term, vibrational entropy or narrowing of the gap by vibrations.", "lab_check": {"result": "This kind missed most of the marks that were set before it was compared with measurements. Only its levels passed. The figures are HSE06's, mostly for Si, Ge and GaN, and no gate oxide or silicon nitride was checked.", "levels": "Passed in HSE06 and DD-r²SCAN, and missed in the other two. 55 of 57 were found, and missed by 0.13 eV on average (10% of the gap), and by up to 0.67. DD-r²SCAN's missed by 0.13, HISS's by 0.18 and r²SCAN's by 0.28. Differences within a host missed by 0.14 eV, which is 90% of their mean size, though those over 0.2 eV had the right sign in 93% of pairs. The only three in oxides (Ga₂O₃ and ZnO) were all about 0.4 eV too shallow (34 to 71% of their depth). HSE06's gaps of GaN and AlN are 8% too narrow, and the other hybrids' 5 to 16% too wide. Oxides' gaps may be further off.", "relaxation_energies": "Missed. 20 were too large by 0.17 eV on average (53% of the measured mean), as an offset and not a factor, and the other hybrids' were larger still. In GaN about 0.07 eV of that comes from how the measured ones are defined. Changes within a host were good to 28%, and those over 0.1 eV had the right sign in 96% of pairs. Ten phonon energies were 37% too low, largely as they leave out the ions beyond the cell.", "light": "Missed. All 16 energies were too low, by 0.45 eV on average (17%; DD-r²SCAN's missed by 12% and HISS's by 11%) and by up to 1.3 in ZnO, though changes over 0.2 eV within a host all had the right sign. Ten widths in GaN were within 11% on average, but their order was unreliable.", "cross_sections": "Missed badly. 30 of 44 got a value. The 16 that release under three times their relaxation energy were off by a median factor of 10, and by up to 10⁵. The other 14 were off by a median factor of about 6,000, and by up to 10¹⁰ or more, nearly all too low, as were all 7 at attractive centres.", "barriers": "Missed. The cross-sections' own had a value for only 11, which missed by 0.02 eV on average, or as much as their size. Of the 16 classical barriers on the curves, 8 were under 0.1 eV, and the rest were 0.12 to 2.3 eV. So a high barrier or a small cross-section here doesn't show that the real capture is slow."}, "known_error": "A random sample, of 69 levels of 25 defects, was repeated in HSE06 in a cell about twice as large, at one k-point. In gaps over 2 eV the levels moved by 0.3% of the gap on average, the relaxation energies by 1.5% of their mean and the barriers by 5% of theirs. In narrower gaps those were 1.3%, 7% and 27%, the last mostly in a few cases. Cross-sections typically moved under twofold, but at worst by over 10⁵ (in Ge). By the later, fuller set of those repeats, about one in nine distances between the minima, and one in seven Huang–Rhys factors, moved by 10% or more. Searching 26 crossings in all coordinates changed their barriers by about 20% of their mean, and lowered 5 by over 0.1 eV. In a small cell, VASP's HSE06 repeated 172 sums of the two relaxation energies to 0.3% of their mean in the wider gaps, and to 0.5% in the narrower. In one more it ended in another electronic state, and was 55% higher. A barrier that rests on an extended curve is rough. Searching 61 defects again, with three times the random moves, found a lower state at 7 of their 183 stable charges (4%).", "definitions": "Q is the mass-weighted distance along the straight line from the higher charge's minimum (x = 0) to the lower's (x = 1). A charge's relaxation energy is its energy at the other's structure above its own minimum. Its phonon energy is from the cell's curvature along Q about that minimum, and its Huang–Rhys factor counts the phonons in its relaxation. A barrier on the curves is the least classical energy at which the two states meet, with the carrier at its band's edge. Tunnelling or a crossing off the line can make a real activation energy far lower, and a repulsive centre's field adds to it. Marcus's is (released − λ)²/4λ, for the mean relaxation energy λ, where the two are within twofold. A capture is inverted if it releases more than the final charge's relaxation energy. Light's energies are vertical ones, between the level and that band's edge. They're given where they lie in the gap and both charges keep the carrier on the defect, and don't show that it glows. A width is at half height, for a Gaussian. It takes one vibration along the line for all those in the cell, and so is narrower than they would give wherever soft and stiff ones both take part. A cross-section is for direct capture by many phonons alone, into one final structure, and is the coefficient over √(3kT/m), with the density-of-states mass. It leaves out capture through excited or hydrogen-like states, other vibrations, Auger capture and light, so a real one can be far larger. The carrier is taken to be in its band, though many oxides trap holes by themselves. A host's atom between the sites, with an empty site beside it, has sometimes just swung aside by about 1 Å, with its bonds whole. A small v is a vacancy.", "notes_with_values_in_HSE06_unless_they_name_another_method": ["In this host HSE06 traps a hole with no defect, about 0.12 eV from its band's edge. So a defect binds one only by as much as its level is deeper than that.", "Some of these results are doubtful; see the notes after them."], "band_gap_eV": {"HSE06": 2.6, "DD-r²SCAN": 3.52, "HISS": 3.55, "r²SCAN": 1.67}, "level_above_valence_band_eV": {"HSE06": 0.9, "DD-r²SCAN": 1.4, "HISS": 1.45, "r²SCAN": 0.13}, "distance_between_the_minima_u½Å": {"HSE06": 3.19, "DD-r²SCAN": 3.28, "HISS": 3.49, "r²SCAN": 2.77}, "longest_move_of_an_atom_Å": {"HSE06": 0.19, "DD-r²SCAN": 0.22, "HISS": 0.25, "r²SCAN": 0.14}, "part_of_each_relaxation_energy_from_ions_beyond_the_cell_eV": 0.22, "states": [{"charge": 3, "net_spin_μB": 1, "structure_in_HSE06": "One N lies 0.77 Å from a 4-fold site of O, with 1 O at 1.36 Å, 1 Zr at 2.12 Å and 1 In at 2.36 Å. One Zr lies 0.32 Å from a 6-fold site of In, with 5 O at 2.06 to 2.12 Å and 1 N at 2.12 Å. Those two atoms are 2.12 Å apart. Of the host's other atoms, these have drawn apart: In–O from 2.23 to 3.21 Å.", "relaxation_is_a_rough_one_from_an_extended_curve_in": "r²SCAN", "relaxation_energy_eV": {"HSE06": 1.15, "DD-r²SCAN": 1.24, "HISS": 1.33, "r²SCAN": 0.9}, "phonon_energy_meV": {"HSE06": 29, "DD-r²SCAN": 30, "HISS": 29, "r²SCAN": 31}, "Huang_Rhys_factor": {"HSE06": 35.0, "DD-r²SCAN": 37.0, "HISS": 42.0, "r²SCAN": 25.0}}, {"charge": 2, "net_spin_μB": 0, "structure_in_HSE06": "One N lies 0.68 Å from a 4-fold site of O, with 1 O at 1.51 Å, 1 Zr at 2.07 Å and 2 In at 2.29 to 2.30 Å. One Zr lies on a 6-fold site of In, with 1 N at 2.07 Å and 5 O at 2.08 to 2.12 Å. Those two atoms are 2.07 Å apart. Of the host's other atoms, these have drawn apart: In–O from 2.23 to 3.18 Å.", "relaxation_energy_eV": {"HSE06": 1.3, "DD-r²SCAN": 1.38, "HISS": 1.47, "r²SCAN": 1.12}, "phonon_energy_meV": {"HSE06": 31, "DD-r²SCAN": 32, "HISS": 31, "r²SCAN": 32}, "Huang_Rhys_factor": {"HSE06": 38.0, "DD-r²SCAN": 40.0, "HISS": 43.0, "r²SCAN": 32.0}}], "electron_capture": {"reaction": "N_O–Zr_In(+3) + e⁻ → N_O–Zr_In(+2)", "centre": "attractive", "energy_released_eV": {"HSE06": 1.7, "DD-r²SCAN": 2.11, "HISS": 2.1, "r²SCAN": 1.54}, "barrier_rests_on_an_extended_curve_in": "r²SCAN", "barrier_on_the_curves_eV": {"HSE06": 0.03, "HISS": 0.07, "r²SCAN": 0.04}, "Marcus's_barrier_eV": {"HSE06": 0.05, "DD-r²SCAN": 0.12, "HISS": 0.09, "r²SCAN": 0.07}, "emitted_light_eV": {"HSE06": 0.4, "DD-r²SCAN": 0.74, "HISS": 0.62, "r²SCAN": 0.42}, "its_width_at_0_K_eV": {"DD-r²SCAN": 0.52}, "absorbed_light_that_frees_the_carrier_eV": {"DD-r²SCAN": 3.35, "HISS": 3.43}, "doubts_on_the_cross_section": "With the coupling at N_O–Zr_In(+3) instead, HSE06 gives 5.5e-16 cm². An attractive centre often captures much faster through its hydrogen-like states.", "direct_multiphonon_cross_section_at_300_K_cm²": {"HSE06": 6e-15, "DD-r²SCAN": 8.2e-16, "HISS": 2.2e-15, "r²SCAN": 3.9e-15}, "its_range_among_the_hybrids_in_decades": 0.9, "in_HSE06": {"coupling_eV_per_u½Å": 0.0073, "coupling_taken_at": "N_O–Zr_In(+2)", "Sommerfeld_factor_at_300_K": 22.0, "coefficient_at_300_K_cm³_per_s": 1.5e-07, "cross_section_cm²": {"150 K": 9.1e-15, "450 K": 4.6e-15}, "its_activation_energy_near_300_K_eV": -0.02}}, "hole_capture": {"reaction": "N_O–Zr_In(+2) + h⁺ → N_O–Zr_In(+3)", "centre": "repulsive", "energy_released_eV": {"HSE06": 0.9, "DD-r²SCAN": 1.4, "HISS": 1.45, "r²SCAN": 0.13}, "barrier_on_the_curves_eV": {"HSE06": 0.02, "DD-r²SCAN": 0.01, "HISS": 0.0}, "Marcus's_barrier_eV": {"HSE06": 0.02, "DD-r²SCAN": 0.0, "HISS": 0.0, "r²SCAN": 0.19}, "emitted_light_eV": {"DD-r²SCAN": 0.17, "HISS": 0.12}, "absorbed_light_that_frees_the_carrier_eV": {"HSE06": 2.2, "DD-r²SCAN": 2.78, "HISS": 2.92, "r²SCAN": 1.25}, "doubts_on_the_cross_section": "A point charge overstates the repulsion of so heavy or weakly screened a carrier.", "direct_multiphonon_cross_section_at_300_K_cm²": {"HSE06": "under 1e-24", "DD-r²SCAN": "under 1e-24", "HISS": "under 1e-24", "r²SCAN": "under 1e-24"}, "in_HSE06": {"coupling_eV_per_u½Å": 0.0059, "coupling_taken_at": "N_O–Zr_In(+3)", "Sommerfeld_factor_at_300_K": 2.3e-10}}, "agreement_between_methods": {"the_level_lies": {"in the gap's lower half": "HSE06, DD-r²SCAN, HISS and r²SCAN"}, "the_lower_barrier_on_the_curves_is": {"neither, within 0.05 eV or both too high": "HSE06", "the hole's": "DD-r²SCAN and HISS", "the electron's": "r²SCAN"}, "the_electron's_capture_is": {"inverted": "HSE06, DD-r²SCAN, HISS and r²SCAN"}, "the_hole's_capture_is": {"not inverted": "HSE06 and r²SCAN", "inverted": "DD-r²SCAN and HISS"}, "range_of_λ_among_the_hybrids_as_percent_of_its_mean": 13}, "atoms_in_HSE06": {"orbital_that_takes_the_carrier": "By Löwdin's projections at x = 0.5 and one k-point, which can make like atoms differ, it has 51% on N1 (mostly p) and 19% on O1 (mostly p), and 1% on the half of the atoms that is furthest from the defect.", "bonds_and_near_distances_that_change_most_Å_from_+3_to_+2": ["In2–N1 2.645 → 2.297", "In3–O1 2.671 → 2.423", "O1–N1 1.355 → 1.513", "In2–O7 2.128 → 2.209", "In1–N1 2.357 → 2.285", "O6–In4 2.214 → 2.152"], "columns": "atom | place at x = 0, in Å from the defect's middle | move to x = 1, in Å | moments at x = 0 and 1, in μB | Bader charges likewise", "nearest_atoms": ["N1 | 0.18 0.31 1.00 | 0.18 -0.03 0.06 | 0.56 0.00 | -0.55 -0.95", "Zr1 | -0.18 -0.31 -1.00 | 0.01 0.02 0.13 | 0.02 0.00 | 2.61 2.61", "O1 | -0.73 -0.70 1.01 | 0.06 -0.13 0.08 | 0.26 0.00 | -0.81 -0.95", "O2 | 1.27 0.89 -1.83 | -0.01 0.01 0.02 | 0.00 0.00 | -1.34 -1.34", "O3 | 1.08 -1.87 -1.46 | 0.01 0.02 0.00 | 0.00 0.00 | -1.34 -1.34", "O4 | -1.48 1.22 -1.49 | 0.00 -0.01 0.02 | 0.01 0.00 | -1.33 -1.34", "O5 | -1.67 -1.54 -1.77 | 0.02 0.01 0.04 | 0.00 0.00 | -1.34 -1.34", "In1 | -0.25 2.23 2.29 | -0.01 -0.09 -0.08 | 0.02 0.00 | 1.96 1.94", "In2 | 2.43 -0.06 2.34 | -0.13 0.01 -0.10 | 0.03 0.00 | 1.95 1.94", "O6 | 1.22 -1.55 3.21 | 0.02 -0.01 0.07 | 0.01 0.00 | -1.30 -1.30", "In3 | -0.16 -2.96 2.32 | 0.02 0.08 -0.04 | 0.01 0.00 | 1.96 1.97", "O7 | 3.94 0.80 3.57 | -0.05 -0.02 -0.03 | 0.00 0.00 | -1.30 -1.31", "In4 | 2.02 -2.89 4.78 | 0.00 0.00 0.00 | 0.00 0.00 | 1.98 1.98"]}, "curves_in_HSE06": {"columns": "x | Q in u½Å | the cell's energy in eV above its own minimum, of N_O–Zr_In(+3) | of N_O–Zr_In(+2). Brackets mark a point that the curve leaves out, as one charge's electrons are changing their state there or before it, and a dash one that wasn't obtained.", "points": ["-1.42 | -4.53 | 2.629 | –", "-1.08 | -3.43 | 1.423 | –", "-0.73 | -2.32 | 0.619 | (2.900)", "-0.37 | -1.19 | 0.154 | 1.996", "0.00 | 0.00 | 0.000 | 1.081", "0.25 | 0.80 | 0.064 | 0.616", "0.50 | 1.59 | 0.248 | 0.279", "0.75 | 2.39 | 0.541 | 0.071", "1.00 | 3.19 | 0.928 | 0.000", "1.35 | 4.31 | (1.583) | 0.154", "1.69 | 5.38 | (2.109) | 0.627", "2.00 | 6.38 | – | 1.438", "2.30 | 7.34 | – | 2.651"]}, "host_crystal": {"primitive_cell_Å": ["5.0785 5.0785 5.0785", "5.0785 -5.0785 -5.0785", "-5.0785 5.0785 -5.0785"], "supercell_matrix": [[-1, 1, 0], [-1, -1, -2], [-1, -2, -1]], "nearest_image_Å": 14.4, "means_over_directions_in_r²SCAN": {"optical_permittivity": 4.31, "static_permittivity": 10.5, "mean_longitudinal_optical_phonon_meV": 70}, "masses_of_one_band_and_valley_in_HSE06": {"electron": {"density_of_states": 0.22, "harmonic_mean": 0.22}, "hole": {"density_of_states": 5.0, "harmonic_mean": 4.4}}}, "notes_on_the_results": {"notes_with_values_in_HSE06_unless_they_name_another_method": ["In the search for starts this pair at +3 and +2 lay above its separated parts at every Fermi level, so there it isn't bound, and would last only while they can't move.", "When the lowest N_O–Zr_In(+3) was given an electron, it relaxed to a state 0.35 eV above the lowest N_O–Zr_In(+2)."]}, "run_times": ["HSE06 relaxation and search for lower electronic states in our DFT code, 4 runs (160 atoms): 28 to 43 s each on one H100.", "HSE06 in our DFT code: both charges' relaxations, the points of both curves, and the searches for lower electronic states (160 atoms): 214 s on one H100.", "HSE06 relaxation of the perfect supercell, and band edges in the primitive cell, in our DFT code (160 atoms): 18 s on one H200.", "HSE06 electron–phonon couplings with the band edges in our DFT code (160 atoms): 266 s on one H100.", "DD-r²SCAN in our DFT code: both charges' relaxations, the points of both curves, and the searches for lower electronic states (160 atoms): 324 s on one H100.", "DD-r²SCAN relaxation of the perfect supercell, and band edges in the primitive cell, in our DFT code (160 atoms): 17 s on one H100.", "HISS in our DFT code: both charges' relaxations, the points of both curves, and the searches for lower electronic states (160 atoms): 355 s on one H100.", "HISS relaxation of the perfect supercell, and band edges in the primitive cell, in our DFT code (160 atoms): 38 s on one H200.", "r²SCAN in our DFT code: both charges' relaxations, the points of both curves, and the searches for lower electronic states (160 atoms): 1,051 s on 32 vCPUs (Intel Xeon 6975P-C).", "r²SCAN relaxation of the perfect supercell, and band edges in the primitive cell, in our DFT code (160 atoms): 28 s on 32 vCPUs (AMD EPYC)."]}